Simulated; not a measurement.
{"material": "amorphous Ta₅₄Al₂₉Ti₁₇ oxide", "family": "optical oxide films and glasses", "design": {"base": "Ta", "second": "Al", "second_percent": 29, "third": "Ti", "third_percent": 17, "fourth": null, "fourth_percent": 0}, "nominal_atomic_percent": {"Al": 9.28, "O": 68.0, "Ta": 17.28, "Ti": 5.44}, "method": "One cell of this glass, which learned potentials quenched from the melt and DFT then relaxed. One cell's values scatter about the glass's. Springs kept the hot anions from pairing. So fast a quench leaves more disorder than a real glass has, and the composition may really crystallise or unmix. VASP then calculated the cells in r²SCAN+rVV10 at one k-point, without spin. A cell counts as relaxed if no force is over 0.15 eV/Å. A learned potential proposes how the ions follow a strain or a field, and directions in which it slides are pinned. That can leave one cell's modulus a fifth too high. The moduli are Voigt's averages, an upper bound. Neighbours are counted within 1.32 times the cation's usual distance to its three nearest anions, and their means are over the cations. The mean bond length averages each kind of bond's median. The formation energy is from the elements' crystals and molecules, whose runs had their own cutoff and k-meshes, with no correction. The electrons' responses are plain r²SCAN's. The spectrum is of independent electrons on a finer mesh, with the empty bands raised by HSE06's shift. Tauc's line is fitted where α is 30,000 to 200,000 per cm, and no gap is given where it ends well below the cells' lowest transitions. The index is at 633 nm, from ε∞ in a finite field, with that spectrum's dispersion.", "check_against_measurements": {"summary": "Against measurements on dense films and bulk glasses of oxides and oxynitrides, this method's mean error, and its root-mean-square error in a change, were: density 1% low and 5% (45 cases); Young's modulus 18% low and 21% (29 cases); index 1% high and 3% (34 cases); dielectric constant κ 3% low and 37% (76 cases); Tauc gap 13% low and 23% (31 cases, and 1 with no value). Over amorphous materials of all sorts, they were 1% high and 2% for 50 bond lengths, and 1% high and 13% for 53 coordination numbers. No formation energy or thermal conductivity was compared.", "properties": {"density": {"bar": "met", "least_change_taken_as_resolved": "12%"}, "Young's modulus": {"bar": "missed, with an error in a change of 21% (23% among films), against a bar of 11% and 64% for predicting no change", "least_change_taken_as_resolved": "26%"}, "refractive index": {"bar": "missed, with an error in a change of 4.1% among films, against a bar of 3.5% and 19% for predicting no change", "least_change_taken_as_resolved": "7%"}, "dielectric constant κ": {"bar": "missed, with an error in a change of 37% (45% among films), against a bar of 15% and 90% for predicting no change", "least_change_taken_as_resolved": "57%"}, "Tauc gap": {"bar": "missed, with an error in a change of 23%, against a bar of 9% and 39% for predicting no change", "least_change_taken_as_resolved": "26%"}, "mean bond length": {"bar": "missed, with an error in a change of 2.7% among films, against a bar of 2% and 22% for predicting no change", "least_change_taken_as_resolved": "4%"}, "mean coordination number": {"bar": "missed, with an error in a change of 13% (15% among films), against a bar of 10% and 69% for predicting no change", "least_change_taken_as_resolved": "17%"}}}, "atoms_in_the_cell": {"Al": 10, "O": 70, "Ta": 18, "Ti": 5}, "density_g_per_cm3": 6.164, "youngs_modulus_gpa": 98.514, "mean_coordination": 5.212, "mean_bond_length_angstrom": 1.907, "formation_energy_ev_per_atom": -3.105, "bulk_modulus_gpa": 68.016, "shear_modulus_gpa": 39.136, "failures": [], "structure_from_the_learned_potential": {"cubic_cell_side_angstrom": 11.117, "positions_angstrom": {"Al": [[1.407, 5.866, 6.97], [5.971, 2.593, 6.692], [8.342, 7.872, 8.219], [3.049, 9.332, 1.928], [9.785, 0.853, 4.443], [2.605, 6.874, 4.012], [4.045, 7.452, 8.572], [1.605, 6.359, 9.847], [6.858, 0.273, 4.801], [8.69, 1.774, 7.048]], "O": [[2.212, 7.067, 8.091], [10.156, 9.89, 4.53], [5.872, 1.028, 3.464], [8.245, 5.226, 5.332], [7.804, 3.736, 1.902], [0.548, 5.326, 8.738], [3.641, 8.086, 3.105], [8.329, 0.237, 3.636], [1.774, 9.969, 2.895], [6.886, 3.153, 10.306], [9.107, 7.803, 6.558], [6.753, 9.344, 3.041], [4.097, 5.411, 1.217], [5.706, 7.751, 4.92], [9.624, 3.244, 7.288], [5.415, 10.713, 5.685], [1.44, 3.153, 10.659], [9.7, 0.575, 6.234], [6.847, 3.818, 7.563], [9.387, 4.112, 9.902], [4.669, 3.983, 9.474], [7.721, 9.789, 5.523], [4.81, 0.11, 9.717], [8.888, 7.591, 3.923], [1.247, 6.363, 3.05], [10.801, 5.705, 6.448], [9.268, 9.086, 1.628], [4.326, 10.532, 1.399], [1.724, 3.792, 2.232], [10.251, 6.501, 1.043], [0.221, 1.047, 3.719], [2.202, 1.703, 5.526], [5.361, 8.321, 1.104], [2.283, 4.35, 6.775], [6.447, 4.014, 4.08], [9.065, 9.75, 8.265], [3.776, 2.307, 0.062], [7.403, 10.209, 10.545], [8.339, 5.974, 8.246], [10.648, 1.061, 9.221], [10.532, 9.919, 10.603], [6.148, 6.298, 2.563], [4.912, 1.965, 7.991], [6.339, 6.028, 10.561], [4.614, 3.041, 5.719], [9.971, 5.186, 3.479], [10.287, 3.697, 1.226], [3.094, 1.134, 2.956], [8.944, 1.339, 0.137], [1.746, 0.192, 10.859], [1.526, 5.466, 0.34], [4.095, 8.618, 7.158], [8.669, 7.783, 9.999], [2.341, 10.172, 5.542], [7.237, 1.613, 5.991], [4.965, 8.489, 9.836], [0.192, 9.107, 6.829], [2.083, 9.627, 8.652], [8.085, 1.138, 8.582], [4.434, 3.222, 2.217], [2.316, 1.747, 8.29], [0.498, 7.733, 10.214], [5.993, 1.107, 0.535], [3.44, 6.536, 10.065], [6.77, 8.495, 7.799], [5.19, 6.204, 7.989], [9.202, 2.578, 4.362], [1.989, 7.197, 5.654], [2.475, 8.791, 0.385], [3.786, 5.545, 4.129]], "Ta": [[8.656, 9.362, 3.383], [3.095, 2.691, 6.752], [5.253, 2.103, 9.959], [5.818, 9.008, 6.297], [1.231, 1.564, 9.758], [2.015, 8.886, 6.834], [5.543, 9.999, 10.879], [2.783, 3.951, 0.786], [6.182, 4.965, 8.897], [9.851, 4.814, 8.207], [8.395, 4.05, 3.74], [1.858, 0.314, 4.071], [8.696, 3.15, 0.296], [0.202, 5.222, 1.967], [5.086, 4.802, 3.094], [8.971, 11.088, 9.715], [4.799, 1.278, 2.053], [9.948, 8.117, 0.097]], "Ti": [[9.586, 9.72, 6.359], [1.384, 9.539, 10.309], [5.591, 7.962, 3.075], [4.892, 6.811, 0.116], [9.484, 6.452, 5.265]]}}, "structure_relaxed_by_dft": {"cubic_cell_side_angstrom": 10.959, "positions_angstrom": {"Al": [[1.366, 5.796, 6.846], [5.996, 2.817, 6.072], [8.174, 7.804, 8.158], [3.085, 9.166, 1.831], [9.643, 0.859, 4.454], [2.585, 6.895, 3.943], [3.948, 7.206, 8.318], [1.591, 6.193, 9.75], [6.704, 0.222, 4.67], [8.401, 1.832, 7.034]], "O": [[2.098, 7.009, 7.962], [10.045, 9.897, 4.511], [5.708, 0.975, 3.35], [8.066, 5.269, 5.089], [7.287, 3.506, 1.963], [0.635, 5.075, 8.723], [3.689, 8.044, 3.093], [8.19, 0.296, 3.554], [1.738, 9.824, 2.687], [6.822, 3.211, 10.012], [8.895, 7.73, 6.524], [6.684, 9.057, 2.978], [3.944, 5.359, 1.126], [5.713, 7.49, 4.89], [9.57, 3.138, 7.377], [5.228, 10.457, 5.443], [1.229, 2.961, 10.882], [9.495, 0.628, 6.256], [6.94, 3.642, 7.308], [9.301, 4.142, 10.036], [4.664, 3.87, 9.026], [7.587, 9.635, 5.406], [4.827, 0.125, 9.457], [8.969, 7.543, 3.845], [1.24, 6.599, 2.894], [10.573, 5.671, 6.563], [9.188, 9.083, 1.579], [4.368, 10.351, 1.255], [1.64, 3.855, 2.45], [10.008, 6.411, 1.14], [0.203, 1.126, 3.633], [2.389, 1.616, 5.345], [5.374, 8.015, 1.054], [2.252, 4.324, 6.61], [6.611, 3.577, 4.388], [8.908, 9.651, 8.212], [3.748, 2.376, 10.933], [7.275, 10.012, 10.466], [8.165, 5.847, 8.175], [10.497, 1.064, 9.152], [10.432, 9.78, 10.439], [6.133, 5.849, 2.843], [4.842, 2.017, 7.434], [6.261, 5.83, 10.317], [4.488, 3.42, 5.339], [10.123, 5.181, 3.776], [9.682, 3.804, 1.776], [2.948, 1.187, 2.602], [8.806, 1.35, 0.255], [1.812, 0.142, 10.733], [1.446, 5.344, 0.407], [3.992, 8.434, 6.969], [8.504, 7.634, 9.902], [2.237, 10.001, 5.317], [7.084, 1.469, 5.877], [4.812, 8.234, 9.601], [0.129, 8.98, 6.783], [2.059, 9.611, 8.48], [7.856, 1.142, 8.58], [4.363, 3.241, 2.285], [2.297, 1.95, 8.234], [0.497, 7.571, 10.1], [5.971, 1.324, 0.408], [3.385, 6.217, 9.762], [6.62, 8.493, 7.782], [5.192, 6.086, 7.676], [9.152, 2.609, 4.401], [1.858, 7.107, 5.542], [2.605, 8.559, 0.274], [3.677, 5.546, 4.074]], "Ta": [[8.564, 9.288, 3.327], [3.128, 2.688, 6.619], [5.198, 2.108, 9.628], [5.748, 8.841, 6.172], [1.233, 1.559, 9.706], [1.962, 8.799, 6.691], [5.427, 9.716, 10.597], [2.701, 3.89, 0.942], [6.26, 4.901, 8.591], [9.762, 4.714, 8.25], [8.447, 4.003, 3.549], [1.828, 0.345, 3.854], [8.338, 3.12, 0.407], [0.221, 5.256, 2.126], [5.054, 4.427, 3.593], [8.851, 0.009, 9.671], [4.748, 1.296, 1.874], [9.809, 7.988, 0.129]], "Ti": [[9.422, 9.64, 6.329], [1.418, 9.375, 10.135], [5.588, 7.613, 3.039], [4.784, 6.58, 0.027], [9.358, 6.402, 5.239]]}}, "run_times": ["melt and quench on the learned potential PET-MAD-S 1.6 (with VASP's single points, to correct its pressure), 6 runs (97 to 103 atoms): 5,691 to 6,583 s each on 4 vCPUs (AMD EPYC).", "r²SCAN+rVV10 relaxation in VASP, 6 runs (97 to 103 atoms): 444 to 2,624 s each on 16 vCPUs (AMD EPYC, Intel Xeon).", "r²SCAN response to a field in VASP, 4 runs (97 to 100 atoms): 1,545 to 2,789 s each on 16 vCPUs (AMD EPYC).", "r²SCAN+rVV10 force constants in VASP, 4 runs (97 to 100 atoms): 546 to 872 s each on 16 vCPUs (AMD EPYC, Intel Xeon).", "r²SCAN+rVV10 elastic constants in VASP, 6 runs (97 to 103 atoms): 770 to 1,611 s each on 16 vCPUs (AMD EPYC, Intel Xeon).", "HSE06 levels in VASP, 4 runs (97 to 100 atoms): 164 to 344 s each on 16 vCPUs (AMD EPYC, Intel Xeon).", "r²SCAN optical spectrum in VASP, 4 runs (97 to 100 atoms): 427 to 977 s each on 16 vCPUs (AMD EPYC, Intel Xeon).", "r²SCAN response to a field in VASP (again, by damped steps, as the Born charges had missed their sum rule) (100 atoms): 1,703 s on 16 vCPUs (Intel Xeon)."]}